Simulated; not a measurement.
{"material": "amorphous Sn₄₆Zn₂₈W₁₇Si₉ oxide", "family": "amorphous oxide semiconductors", "design": {"base": "Sn", "second": "Zn", "second_percent": 28, "third": "W", "third_percent": 17, "fourth": "Si", "fourth_percent": 9}, "nominal_atomic_percent": {"O": 65.4, "Si": 3.11, "Sn": 15.92, "W": 5.88, "Zn": 9.69}, "method": "The learned potential PET-MAD-S 1.6 cooled 6 melts of about 101 atoms (starting temperature 3200 to 3700 K) at 71 to 81 K/ps, with its pressure corrected to DFT's, to 45% of their starting temperature, and then to 300 K in a few ps. r²SCAN+rVV10 then relaxed each glass's atoms and volume at 0 K. Springs kept the hot anions from pairing. So fast a quench leaves more disorder than a real glass has, and the composition may really crystallise or unmix. VASP then calculated the cells in r²SCAN+rVV10 at one k-point, without spin. A cell counts as relaxed if no force is over 0.15 eV/Å. A learned potential proposes how the ions follow a strain or a field, and directions in which it slides are pinned. That can leave one cell's modulus a fifth too high. The moduli are Voigt's averages, an upper bound. Neighbours are counted within 1.32 times the cation's usual distance to its three nearest anions, and their means are over the cations. The mean bond length averages each kind of bond's median. The formation energy is from the elements' crystals and molecules, whose runs had their own cutoff and k-meshes, with no correction. The electrons' responses are plain r²SCAN's. ε∞ is from our DFT code, by perturbation theory on a 3×3×3 mesh, with the cells as VASP had relaxed them. The ions' part of κ is VASP's, with Born charges from a finite field at one k-point. The spectrum is VASP's, of independent electrons on a 3×3×3 mesh, with the empty bands raised by HSE06's shift. Tauc's line is fitted where α is 30,000 to 200,000 per cm, and no gap is given where it ends well below the cells' lowest transitions. The index is at 633 nm, from our DFT code's ε∞, with that spectrum's dispersion.", "check_against_measurements": {"summary": "Against measurements on dense films and bulk glasses of oxides and oxynitrides, this method's mean error, and its root-mean-square error in a change, were: density 1% low and 5% (45 cases); Young's modulus 18% low and 21% (29 cases); index 1% high and 3% (34 cases); dielectric constant κ 3% low and 37% (76 cases); Tauc gap 13% low and 23% (31 cases, and 1 with no value). Over amorphous materials of all sorts, they were 1% high and 2% for 50 bond lengths, and 1% high and 13% for 53 coordination numbers. No formation energy or thermal conductivity was compared. Those cases had ε∞ from VASP's finite field at one k-point, so the index and κ with our DFT code's ε∞ haven't been compared with measurements.", "properties": {"density": {"bar": "met", "least_change_taken_as_resolved": "12%"}, "Young's modulus": {"bar": "missed, with an error in a change of 21% (23% among films), against a bar of 11% and 64% for predicting no change", "least_change_taken_as_resolved": "26%"}, "refractive index": {"bar": "missed, with an error in a change of 4.1% among films, against a bar of 3.5% and 19% for predicting no change", "least_change_taken_as_resolved": "7%"}, "dielectric constant κ": {"bar": "missed, with an error in a change of 37% (45% among films), against a bar of 15% and 90% for predicting no change", "least_change_taken_as_resolved": "57%"}, "mean bond length": {"bar": "missed, with an error in a change of 2.7% among films, against a bar of 2% and 22% for predicting no change", "least_change_taken_as_resolved": "4%"}, "mean coordination number": {"bar": "missed, with an error in a change of 13% (15% among films), against a bar of 10% and 69% for predicting no change", "least_change_taken_as_resolved": "17%"}}}, "density_g_per_cm3": {"mean": 6.016, "standard_error": 0.063, "cells": 6}, "youngs_modulus_gpa": {"mean": 86.147, "standard_error": 3.829, "cells": 6}, "refractive_index": {"mean": 2.003, "standard_error": 0.011, "cells": 4}, "static_dielectric_constant": {"mean": 12.353, "standard_error": 0.346, "cells": 4}, "tauc_gap_ev": {"mean": 3.485, "standard_error": 0.083, "cells": 4}, "mean_coordination": {"mean": 5.091, "standard_error": 0.049, "cells": 6}, "mean_bond_length_angstrom": {"mean": 1.975, "standard_error": 0.003, "cells": 6}, "formation_energy_ev_per_atom": {"mean": -1.926, "standard_error": 0.005, "cells": 6}, "reuss_lower_bound_on_youngs_modulus_gpa": 67.017, "neighbours": {"O": {"Si": {"number": 0.185, "median_distance_angstrom": 1.634}, "Sn": {"number": 1.382, "median_distance_angstrom": 2.054}, "W": {"number": 0.473, "median_distance_angstrom": 1.846}, "Zn": {"number": 0.653, "median_distance_angstrom": 1.998}}, "Si": {"O": {"number": 4.056, "median_distance_angstrom": 1.634}}, "Sn": {"O": {"number": 5.688, "median_distance_angstrom": 2.054}}, "W": {"O": {"number": 5.194, "median_distance_angstrom": 1.846}}, "Zn": {"O": {"number": 4.373, "median_distance_angstrom": 1.998}}}, "spectrum": {"note": "Near and below the gap it includes the defect states that so fast a quench leaves.", "photon_energy_ev": [2.5, 3.0, 3.5, 4.0, 4.5, 5.0, 5.5, 6.0, 6.5], "epsilon_2": [0.0, 0.0, 0.045, 0.28, 0.768, 1.434, 2.167, 2.735, 3.099]}, "notes_on_the_results": {"remarks": ["HSE06's highest filled and lowest empty levels at Γ, which may be a defect's, lie 3.37, 3.15, 3.35, 3.17 eV apart in the cells. It puts the six levels on each side of the gap 1.15 eV further apart, on average, than r²SCAN does.", "Tauc's line is fitted to the cells' mean r²SCAN spectrum of independent electrons, raised by that much, where α is 30,000 to 200,000 cm⁻¹. α first reaches 10,000 cm⁻¹ at 3.70 eV and 100,000 cm⁻¹ at 4.70 eV.", "The cells' own indices are 1.974, 2.010, 2.003, 2.026, and those cells' mean density is 5.948 g/cm³."]}, "run_times": ["r²SCAN response to a field in our DFT code, 4 runs (99 to 101 atoms): 33 to 43 s each on one H100."]}